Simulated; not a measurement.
{"formula": "MgHg2CdS4", "space_group": "I-42m", "property": "Seebeck coefficient against doping and temperature", "of": {"carriers": "holes"}, "method": {"name": "Boltzmann equation at a constant relaxation time, on r²SCAN's bands with spin–orbit coupling and without rVV10", "program": "The DFT code and BoltzTraP2 26.3.1"}, "notes": ["BoltzTraP2 interpolated the bands from 161 k-points that symmetry leaves distinct, and misses further points near the edges by about 1 meV.", "Each mass is that of one parabolic band with as many holes and the same conductivity or Seebeck coefficient.", "The values without an axis are for grains of all orientations side by side.", "While one sign of carrier conducts, the coefficient depends on how the relaxation time changes with energy, and not on its length. The second set of values has scattering in proportion to the density of states, which in doped crystals missed measurements by more, nearly always falling short, and sometimes had the wrong sign.", "Doping only moves the Fermi level in the static crystal's bands, which is crude at 10²¹ per cm³. Phonon drag and polarons are left out, and whether the crystal can be so doped or so heated isn't calculated.", "The remaining notes are on the crystal's structure and ground state.", "Without spin–orbit coupling, a narrow gap in r²SCAN+rVV10 of a compound of Sb, Te, Hg or Tl can be too wide as well as too narrow."], "caution": "Some of these results are doubtful; see the notes after them.", "values": {"net_doping_per_cm3": [1e+18, 1e+19, 1e+20, 1e+21], "seebeck_coefficient_microvolt_per_K": {"300 K": [583, 386, 205, 77], "600 K": [696, 498, 304, 134], "900 K": [738, 554, 358, 172]}, "seebeck_coefficient_with_scattering_by_density_of_states_microvolt_per_K": {"300 K": [492, 298, 133, 47], "600 K": [615, 418, 230, 86], "900 K": [204, 476, 288, 118]}, "seebeck_coefficient_by_axis_microvolt_per_K": {"a": {"300 K": [581, 384, 202, 78], "600 K": [694, 497, 303, 136], "900 K": [740, 555, 359, 175]}, "c": {"300 K": [587, 391, 212, 76], "600 K": [698, 500, 306, 130], "900 K": [736, 551, 354, 166]}}, "conductivity_over_relaxation_time_1e18_per_ohm_m_s": {"300 K": [0.028, 0.28, 2.7, 26], "600 K": [0.027, 0.27, 2.7, 26], "900 K": [0.026, 0.25, 2.5, 24]}, "conductivity_over_relaxation_time_by_axis_1e18_per_ohm_m_s": {"a": {"300 K": [0.029, 0.29, 2.9, 27], "600 K": [0.028, 0.28, 2.7, 27], "900 K": [0.027, 0.26, 2.6, 25]}, "c": {"300 K": [0.025, 0.25, 2.5, 26], "600 K": [0.025, 0.25, 2.5, 24], "900 K": [0.024, 0.24, 2.4, 23]}}, "undoped_seebeck_coefficient_microvolt_per_K": {"600 K": -687, "900 K": -432}, "undoped_seebeck_coefficient_with_scattering_by_density_of_states_microvolt_per_K": {"600 K": -941, "900 K": -616}, "undoped_seebeck_coefficient_by_axis_microvolt_per_K": {"a": {"600 K": -686, "900 K": -430}, "c": {"600 K": -691, "900 K": -438}}, "undoped_conductivity_over_relaxation_time_1e18_per_ohm_m_s": {"600 K": 8.2e-05, "900 K": 0.0064}, "undoped_conductivity_over_relaxation_time_by_axis_1e18_per_ohm_m_s": {"a": {"600 K": 8.4e-05, "900 K": 0.0066}, "c": {"600 K": 7.7e-05, "900 K": 0.0061}}, "undoped_carriers_of_each_sign_per_cm3": {"600 K": 440000000000000.0, "900 K": 3.7e+16}, "fermi_level_below_the_valence_band_top_eV": {"300 K": [-0.1, -0.04, 0.03, 0.17], "600 K": [-0.27, -0.15, -0.02, 0.15], "900 K": [-0.46, -0.29, -0.1, 0.12]}, "conductivity_mass_in_electron_masses": {"300 K": [1.0, 1.0, 1.0, 1.1], "600 K": [1.1, 1.1, 1.1, 1.1], "900 K": [1.1, 1.1, 1.1, 1.2]}, "seebeck_mass_in_electron_masses": {"300 K": [2.0, 2.0, 2.2, 2.7], "600 K": [2.4, 2.4, 2.4, 2.6], "900 K": [2.5, 2.5, 2.5, 2.5]}, "highest_power_factor_over_relaxation_time_1e10_W_per_m_K2_s": {"300 K": 16, "600 K": 47, "900 K": 73}, "doping_at_that_power_factor_per_cm3": {"300 K": 7e+20, "600 K": 1e+21, "900 K": 1e+21}, "seebeck_coefficient_at_that_power_factor_microvolt_per_K": {"300 K": 92, "600 K": 134, "900 K": 172}, "with_a_coefficient_of_at_least_100_microvolt_per_K": {"highest_power_factor_over_relaxation_time_1e10_W_per_m_K2_s": {"300 K": 16}, "doping_at_that_power_factor_per_cm3": {"300 K": 6e+20}, "seebeck_coefficient_at_that_power_factor_microvolt_per_K": {"300 K": 101}}, "gap_of_these_bands_eV": 1.15}, "structure": {"cell": {"a": 5.839, "c": 11.551}, "sites": [["Mg", "2a", 0, 0, 0], ["Hg", "4d", 0, 0.5, 0.25], ["Cd", "2b", 0, 0, 0.5], ["S", "8i", 0.2431, 0.2431, 0.12]], "relaxed_in": "r²SCAN+rVV10", "starting_structure": "a calculated one from the Alexandria database"}, "ground_state": {"method": "r²SCAN+rVV10", "program": "dft", "energy_above_hull_meV_per_atom": 42, "magnetic_order": "none"}, "notes_on_the_results": {"notes": ["The undoped crystal's own electrons and holes change the coefficient by 10 μV/K or more up to 10¹⁸ per cm³ at 900 K, and the second set's often at heavier doping and lower temperature too. Those values hang on the gap, and on giving electrons and holes the same relaxation time. r²SCAN usually makes a gap too narrow. HSE06 gives these bands a gap of 1.74 eV.", "The bands have a gap of 1.15 eV, against a gap of 1.16 eV without spin–orbit coupling.", "Within 0.3 eV of their top, the valence bands have maxima at Γ (one valley), at Γ (one valley, 0.02 eV lower) and at Γ (one valley, 0.12 eV lower).", "The undoped values hang on the gap, and the coefficient above all on the assumption that electrons and holes have the same relaxation time. At 600 and 900 K they hold only for a perfect crystal, since a real one's defects can outnumber so few carriers. At 600 K the coefficient can be tens of μV/K off, since the sums count no state over 18 kT from the Fermi level. At 300 K the gap is too wide for the sums to give them.", "The highest power factor is sought among the dopings of 10¹⁷ to 10²¹ per cm³ that give the coefficient the carriers' own sign, and leave the Fermi level within 0.5 eV of the gap. At 600 and 900 K it is still rising at one of those limits. At 300 K its coefficient is under 100 μV/K in size, so the carriers' own conduction of heat would leave a poor thermoelectric."], "on_the_method": {"known_error": "In our only tests with gaps over 1 eV in r²SCAN, on three oxides and TiCoSb, whose gaps reach 2.2 eV, it fell short of all 14 measured coefficients, typically by a third."}}, "run_times": {"this_property": ["r²SCAN single point, 2 runs (8 atoms): 8 s (75 k-points) and 10 s (200 k-points) on 4 vCPUs (AMD EPYC).", "r²SCAN single point with band energies, 2 runs (8 atoms, 75 k-points): 8 s (bands at 3 k-points) and 15 s (bands at 49 k-points) on 4 vCPUs (AMD EPYC).", "r²SCAN+SOC single point with band energies, 3 runs (8 atoms, 75 k-points): from 10 s (bands at 27 k-points) to 28 s (bands at 80 k-points) on 16 vCPUs (AMD EPYC), summing to 60 s.", "r²SCAN+SOC single point with band energies (8 atoms, 75 k-points, bands at 12 k-points): 24 s on 4 vCPUs (AMD EPYC).", "BoltzTraP2, band interpolation and Boltzmann transport (8 atoms, 14 bands, 161 irreducible k-points): 9 s on 4 vCPUs (AMD EPYC).", "BoltzTraP2, band interpolation and search for valleys (8 atoms, 14 bands, 161 irreducible k-points): 8 s on 4 vCPUs (Intel Xeon).", "Together these used 21 vCPU-minutes."]}}